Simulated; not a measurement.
{"formula": "Hf6RuSn2", "space_group": "P-62m", "property": "Bader charges", "method": {"name": "r²SCAN, with Bader's analysis of the density", "program": "our DFT code", "known_error": "In our tests on over 100 crystals, our DFT code's and VASP's mean charges of an element differed by 0.01 e in the median, and by about 0.3 e at most, in perchlorates, where our DFT code's match a calculation with all the electrons."}, "notes": ["Sites are numbered by element in the order of the structure's list, and are given only where an element's atoms differ by 0.05 e or more.", "A Bader charge is not an oxidation state: in a salt it's usually smaller, and in an alloy it also counts how the atoms share the space.", "Our own script averages the atoms' charges, and gives any maximum of the density on a bond between two like atoms of a non-metal or metalloid to those atoms.", "Electrons between the atoms, as in an electride, count as an atom's unless the density has a maximum there.", "The values leave out spin–orbit coupling."], "values": {"mean_charges_e": {"Hf": 0.98, "Ru": -2.53, "Sn": -1.66}, "charges_of_unlike_sites_e": {"Hf1": 0.91, "Hf2": 1.04}, "mean_basin_volumes_Å3": {"Hf": 17.8, "Ru": 25.4, "Sn": 28.6}}, "structure": {"cell": {"a": 8.029, "c": 3.398}, "sites": [["Hf", "3f", 0.3917, 0, 0], ["Hf", "3g", 0.7486, 0, 0.5], ["Ru", "1a", 0, 0, 0], ["Sn", "2d", "1/3", "2/3", 0.5]], "relaxed_in": "r²SCAN", "starting_structure": "a calculated one from the Open Quantum Materials Database"}, "ground_state": {"method": "r²SCAN", "program": "our DFT code", "energy_above_hull_meV_per_atom": 20, "magnetic_order": "none"}, "run_times": {"this_property": ["Our DFT code, r²SCAN single point with Bader charges (9 atoms, 540 k-points): 1.7 min on 4 vCPUs (Intel Xeon)."]}}